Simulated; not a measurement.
{"formula": "CoNi14Pt", "space_group": "Amm2", "property": "plasma frequency and Fermi velocity", "method": {"name": "r²SCAN", "program": "The DFT code and BoltzTraP2 26.3.1", "known_error": "In our tests on 28 metals, its plasma frequencies missed the measured ones by 13% in the median and were mostly too high, most of all in the magnets Fe and FeSn, at 1.7 and 2.6 times the measured."}, "notes": ["BoltzTraP2 interpolated the bands from 3848 irreducible k-points. The sums over the Fermi surface are at 300 K, without spin–orbit coupling. The plasma frequency is Drude's, unscreened. All electrons are taken to have one mean free path λ, which isn't calculated. Correlations that make electrons heavier are left out.", "These are the figures of the magnetic order that is given, and can change much with that order.", "The remaining notes are on the crystal's structure and ground state.", "r²SCAN puts the magnetic metals Cr, Fe and Co too low in energy beside many of their compounds, so one that has been made can seem unstable, most of all where that element is among its competing phases.", "r²SCAN can give a metal moments that are too large, or that the real one lacks, and can choose the wrong order."], "structure": {"cell": {"a": 8.139, "b": 4.977, "c": 8.636}, "sites": [["Co", "2a", 0, 0, 0], ["Ni", "2b", 0.5, 0, 0.1667], ["Ni", "2b", 0.5, 0, 0.6676], ["Ni", "4c", 0.2503, 0, 0.8333], ["Ni", "4c", 0.256, 0, 0.3308], ["Ni", "4d", 0, 0.2496, 0.2485], ["Ni", "4e", 0.5, 0.2491, 0.9165], ["Ni", "8f", 0.2547, 0.2454, 0.0838], ["Pt", "2a", 0, 0, 0.4986]], "relaxed_in": "r²SCAN", "starting_structure": "a calculated one from the Alexandria database"}, "values": {"plasma_frequency_eV": 5.4, "rms_fermi_velocity_1e5_m_per_s": 3.34, "resistivity_times_mean_free_path_1e-16_ohm_m2": 7.96, "lowest_plasma_frequency_eV": 5.07, "highest_plasma_frequency_eV": 5.58, "resistivity_times_mean_free_path_along_best_axis_1e-16_ohm_m2": 6.97, "resistivity_times_mean_free_path_along_worst_axis_1e-16_ohm_m2": 9.59, "spin_polarisation_of_current_percent": 57}, "ground_state": {"method": "r²SCAN", "program": "dft", "energy_above_hull_meV_per_atom": 29, "magnetic_order": "ferromagnetic"}, "notes_on_the_results": {"notes": ["The plasma frequency is 5.58 eV along b, 5.55 along c and 5.07 along a, with a root mean square of 5.40.", "The resistivity times λ is 6.97 × 10⁻¹⁶ Ω m² along b, 7.73 along c and 9.59 along a, with a harmonic mean of 7.96.", "The mean plasma frequency is 4.79 eV for the majority spin and 2.51 eV for the minority spin, which add in squares. In these sums the two spins have 0.15 and 0.95 states per eV and atom, with root-mean-square velocities of 8.09 and 1.67 × 10⁵ m/s. With one relaxation time, the current's spin polarisation is 57%, in favour of the majority spin."]}, "run_times": {"this_property": ["r²SCAN single point with band energies, 35 runs (16 atoms, 1,296 k-points, spin-polarised): from 1.8 min (bands at 90 k-points) to 5.0 min (bands at 160 k-points) on 16 vCPUs, summing to 96 min.", "BoltzTraP2, band interpolation and Boltzmann transport, 4 runs (16 atoms): from 33 s (32 bands, 90 irreducible k-points) to 53 s (33 bands, 1,379 irreducible k-points) on 4 vCPUs, summing to 2.6 min.", "BoltzTraP2, band interpolation and Boltzmann transport (16 atoms, 33 bands, 3,848 irreducible k-points): 1.9 min on 32 vCPUs (AMD EPYC).", "Together these used 27 vCPU-hours."]}}